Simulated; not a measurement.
{"formula": "Sr2YMnO5", "space_group": "Cmc2_1", "property": "effective masses", "method": {"name": "r²SCAN+U without spin–orbit coupling or phonons, as the bare bands' conductivity masses, averaged over each edge's carriers at 300 K", "program": "The DFT code and BoltzTraP2 26.3.1"}, "notes": ["A carrier's mass is the harmonic mean over directions.", "The distance to the next band is the least at one k-point, among the states within 0.1 eV of the edge.", "The moments are held in their order, which a real crystal may have lost at 300 K. Another order, even of nearly the same energy, can halve or double a heavy mass.", "These masses can depend strongly on the U, and with the same U two codes differed by a quarter in one of our tests. Real carriers in such a crystal may hop as small polarons, which are left out.", "The remaining notes are on the crystal's structure and ground state.", "In our tests on oxides, the gap in r²SCAN with a U missed measured ones by 0.5 eV on average, and was about as often too wide as too narrow.", "r²SCAN+U can choose the wrong magnetic order, or give one to a crystal that really has none."], "caution": "Some of these results are doubtful; see the notes after them.", "values": {"electron_mass_mₑ": 3.4, "electron_masses_by_direction_mₑ": {"along c": 2.1, "along a": 3.1, "along b": 13}, "electron_density_of_states_mass_mₑ": 3.2, "effective_density_of_conduction_states_at_300_K_per_cm3": 1.4e+20, "distance_to_the_next_conduction_band_of_its_spin_eV": 0.09, "hole_mass_mₑ": 5.0, "hole_masses_by_direction_mₑ": {"along c": 2.7, "along a": 5.2, "along b": 29}, "hole_density_of_states_mass_mₑ": 10, "effective_density_of_valence_states_at_300_K_per_cm3": 8.2e+20, "distance_to_the_next_valence_band_of_its_spin_eV": 0.0}, "structure": {"cell": {"a": 3.452, "b": 13.289, "c": 11.279}, "sites": [["Sr", "4a", 0, 0.0896, 0], ["Sr", "4a", 0, 0.149, 0.3767], ["Y", "4a", 0, 0.2107, 0.657], ["Mn", "4a", 0, 0.4782, 0.2365], ["O", "4a", 0, 0.0456, 0.6462], ["O", "4a", 0, 0.2726, 0.0252], ["O", "4a", 0, 0.3322, 0.2823], ["O", "4a", 0, 0.3789, 0.6951], ["O", "4a", 0, 0.4858, 0.9006]], "relaxed_in": "r²SCAN+U (U = 1.7 eV on Mn)", "starting_structure": "a calculated one from the Alexandria database"}, "ground_state": {"method": "r²SCAN+U", "program": "dft", "energy_above_hull_meV_per_atom": 92, "magnetic_order": "antiferromagnetic"}, "notes_on_the_results": {"notes": ["The gap of these bands, 1.86 eV, is well under HSE06's, 3.20, but HSE06 can overstate the gaps of such compounds, so either may be the nearer.", "The magnetic cell is twice as large as the crystal's primitive cell. That folds the bands, so the next band can be the same one, brought from another wavevector.", "A check of the slopes at some points suggests that the interpolation makes the holes about 8% too heavy."], "on_the_method": {"known_error": "We have no test on magnets or on bands as narrow as its electrons' and holes', whose masses depend strongly on the functional and the U, and whose real carriers often hop as small polarons."}}, "run_times": {"this_property": ["r²SCAN+U single point with band energies, 7 runs (36 atoms, 90 k-points, spin-polarised): from 53 s (bands at 1 k-point) to 8.0 min (bands at 320 k-points) on 16 vCPUs (AMD EPYC), summing to 32 min.", "BoltzTraP2, band interpolation and Boltzmann transport (36 atoms, 12 bands, 738 irreducible k-points): 16 s on 4 vCPUs (AMD EPYC).", "Together these used 8.5 vCPU-hours."]}}